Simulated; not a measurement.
{"formula": "Y6Ag2N", "space_group": "P2_1/c", "property": "electric field gradients and quadrupole couplings", "method": {"name": "r²SCAN", "program": "dft", "known_error": "In our tests on 74 crystals, 83 quadrupole couplings of various elements lay typically 10% from the measured ones, and within 25% four times in five, though small ones can be far off."}, "notes": ["The gradients are for atoms at rest. Vzz is the tensor's principal value of largest size. A coupling is the size of eQVzz/h, for the isotope's tabulated quadrupole moment Q (Stone, IAEA, INDC(NDS)-0833, 2021). A site's number counts its element's sites in the structure's order."], "caution": "Some of these results are doubtful; see the notes after them.", "values": {"sites": {"Y1": {"Vzz_1e21_V_per_m2": -5.48, "asymmetry": 0.75}, "Y2": {"Vzz_1e21_V_per_m2": -6.21, "asymmetry": 0.68}, "Y3": {"Vzz_1e21_V_per_m2": -5.32, "asymmetry": 0.85}, "Ag": {"Vzz_1e21_V_per_m2": -2.5, "asymmetry": 0.74}, "N": {"Vzz_1e21_V_per_m2": 0.24, "asymmetry": 0.92, "Vzz_axis": "at 82° to its shortest bond (to Y)", "isotope": "14N", "quadrupole_coupling_size_MHz": 0.118, "highest_NQR_line_MHz": 0.116}}}, "structure": {"cell": {"a": 6.74, "b": 6.906, "c": 11.761, "beta": 124.71}, "sites": [["Y", "4e", 0.1432, 0.0129, 0.2421], ["Y", "4e", 0.2599, 0.7262, 0.0502], ["Y", "4e", 0.3264, 0.2143, 0.0508], ["Ag", "4e", 0.2696, 0.042, 0.7496], ["N", "2a", 0, 0, 0]], "relaxed_in": "r²SCAN", "starting_structure": "a calculated one from the Alexandria database"}, "ground_state": {"method": "r²SCAN", "program": "dft", "energy_above_hull_meV_per_atom": 23, "magnetic_order": "none"}, "notes_on_the_results": {"notes": ["By Löwdin's projections, N's p orbital along the axis of Vzz holds 1.43 electrons, and the two across it 1.43 each on average. These counts move charge from anions to cations, so they compare only between sites with like neighbours, and to about 0.03 electron. In our tests an imbalance of under 0.2 electron followed the gradient poorly.", "At Y1, Y2, Y3 and Ag, a coarser mesh of k-points may change the gradient by up to a quarter, or by 0.04 × 10²¹ V/m² where it is small.", "Where the asymmetry is near 1, Vzz's sign and axis say little."]}, "run_times": {"this_property": ["r²SCAN single point with electric field gradients, 2 runs (18 atoms): 11 s (200 k-points) and 23 s (420 k-points) on 16 vCPUs (AMD EPYC).", "r²SCAN single point (18 atoms, 200 k-points): 23 s on 16 vCPUs (AMD EPYC).", "Together these used 15 vCPU-minutes."]}}